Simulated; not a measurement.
{"material": "amorphous Zr₃₂Ta₂₇Al₂₆Hf₁₅ oxide", "family": "optical oxide films and glasses", "design": {"base": "Zr", "second": "Hf", "second_percent": 15, "third": "Ta", "third_percent": 27, "fourth": "Al", "fourth_percent": 26}, "nominal_atomic_percent": {"Al": 8.65, "Hf": 4.99, "O": 66.72, "Ta": 8.99, "Zr": 10.65}, "method": "One cell of this glass, which learned potentials quenched from the melt and DFT then relaxed. One cell's values scatter about the glass's. Springs kept the hot anions from pairing. So fast a quench leaves more disorder than a real glass has, and the composition may really crystallise or unmix. VASP then calculated the cells in r²SCAN+rVV10 at one k-point, without spin. A cell counts as relaxed if no force is over 0.15 eV/Å. A learned potential proposes how the ions follow a strain or a field, and directions in which it slides are pinned. That can leave one cell's modulus a fifth too high. The moduli are Voigt's averages, an upper bound. Neighbours are counted within 1.32 times the cation's usual distance to its three nearest anions, and their means are over the cations. The mean bond length averages each kind of bond's median. The formation energy is from the elements' crystals and molecules, whose runs had their own cutoff and k-meshes, with no correction. The electrons' responses are plain r²SCAN's. The spectrum is of independent electrons on a finer mesh, with the empty bands raised by HSE06's shift. Tauc's line is fitted where α is 30,000 to 200,000 per cm, and no gap is given where it ends well below the cells' lowest transitions. The index is at 633 nm, from ε∞ in a finite field, with that spectrum's dispersion.", "check_against_measurements": {"summary": "Against measurements on dense films and bulk glasses of oxides and oxynitrides, this method's mean error, and its root-mean-square error in a change, were: density 1% low and 5% (45 cases); Young's modulus 18% low and 21% (29 cases); index 1% high and 3% (34 cases); dielectric constant κ 3% low and 37% (76 cases); Tauc gap 13% low and 23% (31 cases, and 1 with no value). Over amorphous materials of all sorts, they were 1% high and 2% for 50 bond lengths, and 1% high and 13% for 53 coordination numbers. No formation energy or thermal conductivity was compared.", "properties": {"density": {"bar": "met", "least_change_taken_as_resolved": "12%"}, "Young's modulus": {"bar": "missed, with an error in a change of 21% (23% among films), against a bar of 11% and 64% for predicting no change", "least_change_taken_as_resolved": "26%"}, "refractive index": {"bar": "missed, with an error in a change of 4.1% among films, against a bar of 3.5% and 19% for predicting no change", "least_change_taken_as_resolved": "7%"}, "dielectric constant κ": {"bar": "missed, with an error in a change of 37% (45% among films), against a bar of 15% and 90% for predicting no change", "least_change_taken_as_resolved": "57%"}, "Tauc gap": {"bar": "missed, with an error in a change of 23%, against a bar of 9% and 39% for predicting no change", "least_change_taken_as_resolved": "26%"}, "mean bond length": {"bar": "missed, with an error in a change of 2.7% among films, against a bar of 2% and 22% for predicting no change", "least_change_taken_as_resolved": "4%"}, "mean coordination number": {"bar": "missed, with an error in a change of 13% (15% among films), against a bar of 10% and 69% for predicting no change", "least_change_taken_as_resolved": "17%"}}}, "known_limit": "In the comparison with measurements, five of nine films with much La or Zr had a calculated κ of 1.6 to 1.8 times the measured one, though two of LaLuO₃ had a third too little. So a rise in κ that comes from adding either may not be real.", "atoms_in_the_cell": {"Al": 9, "Hf": 5, "O": 68, "Ta": 9, "Zr": 11}, "density_g_per_cm3": 6.384, "youngs_modulus_gpa": 131.495, "mean_coordination": 5.824, "mean_bond_length_angstrom": 2.022, "formation_energy_ev_per_atom": -3.358, "static_dielectric_constant": 18.021, "refractive_index": 2.056, "tauc_gap_ev": 4.641, "bulk_modulus_gpa": 114.041, "shear_modulus_gpa": 50.273, "electronic_dielectric_constant": 4.085, "hse06_gap_between_levels_at_gamma_ev": 4.622, "failures": [], "structure_from_the_learned_potential": {"cubic_cell_side_angstrom": 10.816, "positions_angstrom": {"Al": [[10.641, 0.727, 0.705], [4.513, 5.247, 0.33], [8.376, 0.334, 10.275], [8.707, 9.581, 1.734], [10.707, 0.078, 8.213], [6.483, 7.388, 1.496], [5.205, 6.076, 8.686], [2.154, 6.023, 5.6], [10.056, 6.745, 4.894]], "Hf": [[10.294, 3.406, 9.563], [1.271, 3.81, 1.486], [5.717, 7.602, 6.219], [7.033, 8.821, 9.113], [4.862, 3.906, 6.706]], "O": [[10.63, 1.9, 8.212], [4.472, 10.681, 7.595], [1.747, 9.564, 5.687], [3.826, 0.678, 1.057], [0.74, 5.77, 4.629], [8.548, 2.029, 9.851], [5.847, 8.045, 10.79], [9.241, 9.979, 7.692], [8.498, 7.568, 8.874], [9.006, 0.497, 1.278], [5.962, 2.866, 8.315], [5.322, 8.866, 4.575], [7.57, 1.1, 6.649], [4.321, 8.974, 2.166], [3.762, 8.182, 6.424], [7.025, 8.937, 2.321], [1.342, 10.602, 0.863], [10.249, 10.717, 9.971], [6.192, 5.633, 7.204], [5.006, 6.265, 1.725], [9.464, 6.274, 6.542], [0.014, 5.591, 1.88], [8.611, 1.584, 4.166], [10.37, 0.353, 5.561], [9.208, 9.809, 3.58], [8.897, 5.712, 4.048], [3.483, 4.824, 5.421], [0.725, 9.252, 8.365], [0.898, 4.094, 8.005], [8.948, 4.235, 0.311], [3.55, 6.391, 10.206], [5.71, 6.35, 4.594], [1.56, 6.687, 7.111], [5.42, 7.775, 8.346], [10.8, 7.807, 3.573], [1.698, 0.544, 7.689], [6.856, 0.102, 9.027], [3.799, 0.08, 3.728], [10.108, 8.683, 1.105], [9.982, 8.521, 5.682], [7.584, 3.629, 2.836], [10.515, 3.339, 2.874], [5.223, 1.969, 5.892], [7.155, 8.874, 6.678], [9.644, 3.417, 5.721], [1.94, 7.68, 1.14], [5.985, 2.681, 0.388], [2.479, 5.161, 2.508], [2.445, 2.301, 2.381], [5.905, 5.208, 10.061], [5.949, 1.138, 2.505], [2.869, 9.143, 9.728], [0.571, 0.721, 3.281], [7.905, 9.53, 10.808], [3.605, 3.794, 0.634], [0.428, 7.052, 9.465], [0.329, 2.33, 0.334], [2.855, 7.009, 4.098], [6.705, 3.866, 5.503], [1.293, 2.467, 5.372], [3.813, 5.192, 8.059], [7.789, 6.294, 1.625], [8.646, 4.232, 8.447], [4.938, 3.408, 3.17], [3.301, 2.748, 7.482], [6.723, 0.011, 4.546], [1.053, 4.571, 10.438], [1.77, 9.412, 3.154]], "Ta": [[1.27, 6.715, 2.681], [4.585, 2.353, 1.536], [10.346, 2.225, 4.422], [5.695, 10.131, 3.126], [5.941, 1.112, 7.562], [0.174, 9.737, 4.304], [8.797, 4.885, 2.323], [1.539, 2.412, 7.193], [2.377, 0.385, 2.383]], "Zr": [[1.897, 5.703, 8.876], [4.409, 5.353, 3.597], [10.068, 7.881, 7.751], [3.851, 8.23, 0.336], [6.701, 2.226, 4.252], [3.295, 8.96, 4.52], [2.764, 9.589, 7.676], [8.414, 10.295, 5.74], [7.327, 3.624, 10.013], [8.306, 4.648, 6.504], [0.635, 8.796, 10.562]]}}, "structure_relaxed_by_dft": {"cubic_cell_side_angstrom": 10.809, "positions_angstrom": {"Al": [[10.631, 0.729, 0.699], [4.5, 5.25, 0.329], [8.361, 0.345, 10.265], [8.697, 9.577, 1.737], [10.706, 0.079, 8.202], [6.482, 7.378, 1.486], [5.198, 6.085, 8.684], [2.172, 6.042, 5.6], [10.052, 6.744, 4.892]], "Hf": [[10.293, 3.416, 9.558], [1.27, 3.804, 1.491], [5.717, 7.6, 6.209], [7.019, 8.832, 9.111], [4.862, 3.914, 6.704]], "O": [[10.65, 1.899, 8.224], [4.462, 10.65, 7.601], [1.724, 9.528, 5.674], [3.823, 0.664, 1.037], [0.756, 5.79, 4.628], [8.554, 2.039, 9.851], [5.846, 8.048, 10.777], [9.233, 9.971, 7.688], [8.468, 7.559, 8.867], [9.001, 0.497, 1.278], [5.971, 2.882, 8.305], [5.322, 8.849, 4.564], [7.552, 1.104, 6.652], [4.298, 8.982, 2.171], [3.757, 8.159, 6.397], [7.018, 8.92, 2.314], [1.331, 10.589, 0.863], [10.24, 10.71, 9.962], [6.193, 5.636, 7.205], [4.988, 6.281, 1.718], [9.47, 6.27, 6.54], [0.013, 5.58, 1.89], [8.609, 1.561, 4.197], [10.371, 0.358, 5.574], [9.184, 9.806, 3.585], [8.901, 5.698, 4.047], [3.488, 4.834, 5.415], [0.719, 9.241, 8.365], [0.911, 4.101, 7.996], [8.955, 4.236, 0.318], [3.553, 6.397, 10.188], [5.715, 6.327, 4.596], [1.578, 6.709, 7.117], [5.407, 7.783, 8.329], [10.782, 7.806, 3.567], [1.701, 0.527, 7.661], [6.842, 0.123, 9.032], [3.802, 0.083, 3.729], [10.1, 8.673, 1.119], [9.966, 8.513, 5.676], [7.604, 3.594, 2.831], [10.504, 3.325, 2.882], [5.203, 1.964, 5.887], [7.152, 8.879, 6.659], [9.653, 3.419, 5.74], [1.944, 7.67, 1.124], [5.977, 2.68, 0.373], [2.474, 5.158, 2.511], [2.458, 2.293, 2.375], [5.897, 5.216, 10.061], [5.942, 1.133, 2.496], [2.861, 9.139, 9.715], [0.577, 0.71, 3.29], [7.902, 9.527, 10.8], [3.595, 3.797, 0.632], [0.401, 7.043, 9.46], [0.331, 2.334, 0.344], [2.865, 7.007, 4.087], [6.699, 3.855, 5.502], [1.311, 2.462, 5.364], [3.816, 5.186, 8.052], [7.771, 6.272, 1.626], [8.653, 4.228, 8.442], [4.942, 3.404, 3.163], [3.324, 2.734, 7.495], [6.7, 0.02, 4.548], [1.056, 4.579, 10.441], [1.77, 9.392, 3.139]], "Ta": [[1.274, 6.72, 2.68], [4.578, 2.35, 1.529], [10.345, 2.215, 4.443], [5.694, 10.12, 3.121], [5.912, 1.12, 7.555], [0.174, 9.724, 4.303], [8.805, 4.867, 2.313], [1.553, 2.408, 7.192], [2.379, 0.374, 2.368]], "Zr": [[1.894, 5.71, 8.877], [4.409, 5.347, 3.588], [10.039, 7.88, 7.748], [3.848, 8.237, 0.332], [6.695, 2.217, 4.253], [3.297, 8.96, 4.506], [2.753, 9.553, 7.669], [8.399, 10.305, 5.728], [7.321, 3.634, 9.999], [8.301, 4.649, 6.503], [0.625, 8.779, 10.554]]}}, "run_times": ["melt and quench on the learned potential PET-MAD-S 1.6 (with VASP's single points, to correct its pressure), 6 runs (100 to 102 atoms): 3,153 to 6,646 s each on 4 vCPUs (AMD EPYC, Intel Xeon).", "r²SCAN+rVV10 relaxation in VASP, 6 runs (100 to 102 atoms): 329 to 854 s each on 16 vCPUs (AMD EPYC, Intel Xeon).", "r²SCAN response to a field in VASP, 4 runs (100 to 102 atoms): 813 to 2,303 s each on 16 vCPUs (AMD EPYC, Intel Xeon).", "r²SCAN+rVV10 force constants in VASP, 4 runs (100 to 102 atoms): 534 to 738 s each on 16 vCPUs (AMD EPYC).", "r²SCAN+rVV10 elastic constants in VASP, 5 runs (100 to 102 atoms): 676 to 1,462 s each on 16 vCPUs (AMD EPYC, Intel Xeon).", "HSE06 levels in VASP, 4 runs (100 to 102 atoms): 145 to 436 s each on 16 vCPUs (AMD EPYC, Intel Xeon).", "r²SCAN optical spectrum in VASP, 4 runs (100 to 102 atoms): 439 to 769 s each on 16 vCPUs (Intel Xeon).", "r²SCAN+rVV10 elastic constants in VASP, with no result: 1,364 s on 16 vCPUs (AMD EPYC)."]}